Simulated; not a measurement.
{"formula": "ScTa4Ru5", "space_group": "P4/mmm", "property": "Bader charges", "method": {"name": "r²SCAN, with Bader's analysis of the density", "program": "our DFT code", "known_error": "In our tests on over 100 crystals, our DFT code's and VASP's mean charges of an element differed by 0.01 e in the median, and by about 0.3 e at most, in perchlorates, where our DFT code's match a calculation with all the electrons."}, "notes": ["Sites are numbered by element in the order of the structure's list, and are given only where an element's atoms differ by 0.05 e or more.", "A Bader charge is not an oxidation state: in a salt it's usually smaller, and in an alloy it also counts how the atoms share the space.", "Our own script averages the atoms' charges, and gives any maximum of the density on a bond between two like atoms of a non-metal or metalloid to those atoms.", "Electrons between the atoms, as in an electride, count as an atom's unless the density has a maximum there.", "The values leave out spin–orbit coupling.", "The remaining notes are on the crystal's structure and ground state.", "The magnetic orders were compared without spin–orbit coupling, which is strong on Ru, and can change which is lowest."], "caution": "The crystal's structure or ground state is in some doubt; see the notes after the results.", "values": {"mean_charges_e": {"Sc": 1.53, "Ta": 1.22, "Ru": -1.28}, "charges_of_unlike_sites_e": {"Ru1": -1.19, "Ru2": -1.41, "Ru3": -1.2}, "mean_basin_volumes_Å3": {"Sc": 9.9, "Ta": 13.5, "Ru": 19.0}}, "structure": {"cell": {"a": 3.171, "c": 15.774}, "sites": [["Sc", "1a", 0, 0, 0], ["Ta", "2g", 0, 0, 0.2009], ["Ta", "2g", 0, 0, 0.4006], ["Ru", "1d", 0.5, 0.5, 0.5], ["Ru", "2h", 0.5, 0.5, 0.1065], ["Ru", "2h", 0.5, 0.5, 0.3025]], "relaxed_in": "r²SCAN", "starting_structure": "a calculated one from the Alexandria database"}, "ground_state": {"method": "r²SCAN", "program": "our DFT code", "energy_above_hull_meV_per_atom": 58, "magnetic_order": "ferromagnetic", "kind_of_order_is_decided_in_this_method": false}, "notes_on_the_results": {"notes": ["The remaining notes are on the crystal's structure and ground state.", "The magnetic order is undecided, since the lowest states are too close to rank with confidence. DFT often gives a metal weak moments that the real one lacks, so this one's may not be real."]}, "run_times": {"this_property": ["Our DFT code, r²SCAN single point with Bader charges (10 atoms, 576 k-points, spin-polarised): 33 s on 16 vCPUs (Intel Xeon)."]}}